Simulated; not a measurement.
{"formula": "LiGa4I5", "space_group": "I4", "property": "spin–orbit splittings at the band edges", "method": {"name": "r²SCAN with spin–orbit coupling", "program": "dft", "known_error": "In our tests on 11 semiconductors with no atom heavier than tellurium, r²SCAN's split-off energies were typically 5% under the measured ones (in Carrier and Wei, arXiv:cond-mat/0403409), while its gaps are usually too narrow, and its spin splittings have had only one test against measurement (Sakano et al., arXiv:1205.3005)."}, "notes": ["The bands, and so the gap, were made self-consistent with spin–orbit coupling, with no atom moved.", "Coordinates of k are in the reciprocal axes of the conventional cell.", "The remaining notes are on the crystal's structure and ground state.", "The gap of a halide in r²SCAN+rVV10 is typically 25 to 35% too narrow, by our tests."], "values": {"r²SCAN_gap_without_the_coupling_eV": 1.94, "r²SCAN_gap_with_the_coupling_eV": 1.9, "valence_top_at": "near k = (0.09, 0.57, 0.45)", "conduction_bottom_at": "zone-boundary point k = (0.5, 0, 0.5)", "valence_spin_splitting_meV": 1, "conduction_spin_splitting_meV": 0, "conduction_spin_splitting_coefficient_α_eV_Å": "under 0.05"}, "structure": {"cell": {"a": 10.118, "c": 6.456}, "sites": [["Li", "2a", 0, 0, 0], ["Ga", "8c", 0.1001, 0.3, 0.5341], ["I", "2a", 0, 0, 0.5398], ["I", "8c", 0.099, 0.2795, 0.0349]], "relaxed_in": "r²SCAN+rVV10", "starting_structure": "a calculated one from the Alexandria database"}, "ground_state": {"method": "r²SCAN+rVV10", "program": "dft", "energy_above_hull_meV_per_atom": 109, "magnetic_order": "none"}, "notes_on_the_results": {"notes": ["Without the coupling, neither edge is a threefold level that lies clear of the other bands, so no split-off energy is given.", "Spins at the valence edge: the band's two branches lie within 1 meV of each other. The edge lies 0.085 Å⁻¹ from the zone-boundary point k = (0.5, 0, 0.5), where time reversal makes them meet, and 11 meV higher than the band there. That is more than the splitting, so the edge has been moved by something else, and no linear coefficient describes it. Close to that point the band's branches part by 2αk, with α of 0.06 eV Å roughly along [0 1 −2] and next to nothing across it, which doesn't count as the edge's.", "Spins at the conduction edge: the band's two branches lie within 1 meV of each other. Near the zone-boundary point k = (0.5, 0, 0.5) they have no splitting that is linear in k, or one with a coefficient under 0.05 eV Å. The fit gives about 0.023, which is too small to be resolved here."]}, "run_times": {"this_property": ["r²SCAN single point, 2 runs (10 atoms): 10 s (32 k-points) and 16 s (108 k-points) on 4 vCPUs (Intel Xeon).", "r²SCAN single point with band energies, 3 runs (10 atoms, 32 k-points): from 22 s (bands at 38 k-points) to 29 s (bands at 30 k-points) on 4 vCPUs (Intel Xeon), summing to 78 s.", "r²SCAN+SOC single point with band energies (10 atoms, 32 k-points, with a search for the band edges over many further k-points): 70 s on 16 vCPUs (Intel Xeon).", "Together these used 26 vCPU-minutes."]}}